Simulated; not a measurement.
{"formula": "Rb2KCu2Cl7", "space_group": "I4/mmm", "property": "magnetic ground state among collinear orders", "method": {"name": "r²SCAN+U+rVV10 (U = 3 eV on Cu)", "program": "dft", "known_error": "It can choose the wrong order, or give one to a crystal that really has none, and on three antiferromagnets of divalent Cu in our tests, r²SCAN with a U made the strongest coupling 1.3 to 1.9 times the measured one. Its competing phases and elements may have used any of our builds. Put on one zero, their energies agreed within 0.13 meV per atom in nine of ten, but about one magnetic run in fifty ended in another state."}, "notes": ["The moments are spins alone, and a site's is that within a sphere whose radius is about 0.4 of its atom's shortest bond.", "A label such as Cl2 counts that element's sites, in the structure's order."], "caution": "Some of these results are doubtful; see the notes after them.", "values": {"magnetic_order": "antiferromagnetic", "kind_of_order_is_decided_in_this_method": true, "net_moment_μB_per_formula_unit": 0.0, "site_moments_μB": {"Cu": [0.47, -0.47], "Cl2": [0.08, -0.08], "Cl3": [0.09, -0.09]}, "list_of_orders": [{"order": "the ground state's order (spins opposed in all of the Cu–Cu pairs at 4.79 Å, none at 4.81 Å and all at 8.54 Å)", "energy_meV_per_magnetic_atom": -12.6}, {"order": "spins opposed in all of the Cu–Cu pairs at 4.79 Å, none at 4.81 Å and none at 8.54 Å", "energy_meV_per_magnetic_atom": -12.4}, {"order": "spins opposed in none of the Cu–Cu pairs at 4.79 Å, half at 4.81 Å and half at 8.54 Å (0.2 μB on Cu)", "energy_meV_per_magnetic_atom": -4.3}, {"order": "spins opposed in all of the Cu–Cu pairs at 4.79 Å, half at 4.81 Å and half at 8.54 Å (0.2 μB on Cu)", "energy_meV_per_magnetic_atom": -1.3}, {"order": "no moments", "energy_meV_per_magnetic_atom": 0}]}, "structure": {"cell": {"a": 4.902, "c": 24.744}, "sites": [["Rb", "4e", 0, 0, 0.1792], ["K", "2a", 0, 0, 0], ["Cu", "4e", 0, 0, 0.4049], ["Cl", "2b", 0, 0, 0.5], ["Cl", "4e", 0, 0, 0.311], ["Cl", "8g", 0, 0.5, 0.0908]], "relaxed_in": "r²SCAN+U+rVV10 (U = 3 eV on Cu)", "starting_structure": "a calculated one from the Alexandria database"}, "ground_state": {"method": "r²SCAN+U+rVV10", "program": "dft", "energy_above_hull_meV_per_atom": 37}, "notes_on_the_results": {"notes": ["By their coarse meshes of k-points, the list's energies can be several meV off.", "Spins are opposed in all of the Cu–Cu pairs at 4.71 Å and in none at 4.90 Å. The spins form alternating (001) layers, 4.7 to 7.7 Å apart. The pairs that Cl bridges at over 140° are Cu–Cl–Cu at 4.71 Å (180°), all opposed; and Cu–Cl–Cu at 4.90 Å (175°), all parallel.", "This is the lowest state found from ten collinear starts. The list's distances and energies, per Cu, are from rougher runs with fewer k-points, on the structure relaxed from parallel spins. With the two compared states relaxed and with the full k-points, this state lies 25 meV per Cu below the state without moments.", "The electrons with a U may settle in several states, and this is the lowest that a search found in this cell.", "The crystal comes out as a metal with its U, which suits insulators: a U favours moments, and an order of charges or orbitals that would open a gap can be missed."]}}